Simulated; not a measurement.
{"formula": "CaMgAu", "space_group": "I4/mmm", "property": "orbital make-up of the electronic states", "method": {"name": "r²SCAN, with Löwdin's projections of the states", "program": "our DFT code", "known_error": "In our tests on 61 crystals, our DFT code and VASP agreed within 0.05 eV on a centre and 1 point on a share nine times in ten, but another choice of orbitals often changes a share by 10 to 60% of itself, and typically moves a centre by 0.1 eV, or by 0.3 for an early metal's d and 0.7 for a metal's p."}, "notes": ["Our DFT code projects the states on free atoms' orbitals, made orthogonal by Löwdin's method, and our own script averages over energy, so counts and shares are approximate.", "A shell's centre is the mean energy of the middle 80% of its filled states, over all its element's atoms, and its marks are the means around their 10% and 90% points. Its count includes its share of the bonds, so a formally empty shell has one too.", "Energies are from the Fermi level, and states are counted down to −12 eV. A shell may have gaps between its marks, so its centre is a mean and needn't be a level. Weight in a distant band can pull a mark far out, and the centre too.", "Densities of states are of both spins, and are converged to about 5%, except beside narrow peaks and in dips. Those at the Fermi level are averaged over about 0.1 eV, so beside a steep edge they take in its tail.", "The empty d shell of Ca is projected on for the shares, and not for the counts.", "The d shell of Ca is wide enough to take in part of the neighbours' states, so its weight at the Fermi level can be too high.", "These states are calculated without spin–orbit coupling, which would split Au 5d."], "caution": "Some of these results are doubtful; see the notes after them.", "structure": {"cell": {"a": 4.298, "c": 15.502}, "sites": [["Ca", "4e", 0, 0, 0.177], ["Mg", "4c", 0, 0.5, 0], ["Au", "4e", 0, 0, 0.38]], "relaxed_in": "r²SCAN", "starting_structure": "a calculated one from the Alexandria database"}, "values": {"filled_shells": {"Au 5d": {"electrons_per_atom": 9.8, "centre_eV": -4.86, "lower_mark_eV": -5.3, "upper_mark_eV": -4.4}}, "states_at_the_fermi_level_per_eV_per_atom": 0.49, "mean_states_per_eV_per_atom_in_ranges_from_the_fermi_level": {"−1.5 to 0 eV": 0.39, "−0.3 to 0 eV": 0.45, "0 to 0.3 eV": 0.46, "0 to 1.5 eV": 0.53}, "shares_at_the_fermi_level_percent": {"Ca 3d": 31, "Au 5d": 2, "the rest": 67}, "states_at_the_fermi_level_per_eV_per_atom_of_its_element": {"Ca 3d": 0.46, "Au 5d": 0.033}}, "ground_state": {"method": "r²SCAN", "program": "our DFT code", "energy_above_hull_meV_per_atom": 37, "magnetic_order": "none"}, "notes_on_the_results": {"notes": ["Within 1.5 eV of the Fermi level the density of states, per eV and atom and averaged over about 0.1 eV, is highest (0.66) at +1.00 eV. Within 1.5 eV of the Fermi level it is lowest (0.24) at −1.00 eV.", "The rest of the states lies in shells that aren't named, such as most elements' outer s, or in no orbital, as between the atoms. At the Fermi level it is so large that the named shells are a poor description. Most metals' empty p shells aren't projected on, so their neighbours' counts and shares take in part of that weight.", "The remaining notes are on the crystal's structure and ground state.", "The crystal lies 37 meV per atom above another structure of this formula, one from OQMD in space group Pnma."]}, "run_times": {"this_property": ["Our DFT code, r²SCAN single point with density of states, 2 runs (6 atoms, 9×9×9 k-mesh, 16×16×16 k-mesh for the density of states): 22 to 24 s each on 16 vCPUs (Intel Xeon).", "Of these, the runs added for the analysis of the shells (methods run: r²SCAN) used 5.9 vCPU-minutes.", "Of these, the runs added for the analysis of the Fermi level (methods run: r²SCAN) used 6.4 vCPU-minutes.", "A calculation may also rest on runs that weren't added for it."]}}